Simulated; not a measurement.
{"formula": "Cu(C2SO4F3)2·4H2O", "space_group": "P-1", "property": "relaxed structure and formation energy", "method": {"name": "r²SCAN+rVV10", "program": "dft", "known_error": "On molecular and organic crystals with hydrogen in our tests, none with a Hubbard U, it put 14 formation energies 0.1 eV per atom below their measured enthalpies, and made volumes 5% too small, on average. Its competing phases and elements may have used any of our builds. Put on one zero, their energies agreed within 0.13 meV per atom in nine of ten, but about one magnetic run in fifty ended in another state."}, "notes": ["The hull is built from a list of measured and predicted phases of these elements, in the same method. Most of those were relaxed by a learned potential and then loosely by DFT, which in a few left the potential's cell as it was.", "In our tests the cohesive energies of 22 transition metals missed by 0.4 eV per atom on average, and a compound carries its elements' errors in proportion.", "The formation energy leaves out zero-point energy, which matters with so much hydrogen.", "The cohesive energy is relative to free atoms, and not to free molecules.", "A label such as H1 counts that element's sites, in the structure's order.", "Our list of phases has no other structure of this formula, so none was compared.", "r²SCAN binds monovalent Cu in oxides too weakly against divalent Cu and the metal, by about 0.1 eV for each Cu atom in our test against measurement. So it makes Cu₂O unstable against CuO and Cu, though the real one is stable.", "Without a U, the gap in r²SCAN+rVV10 of a compound with moments on an open d shell can be several times too narrow.", "r²SCAN+rVV10 can choose the wrong magnetic order, or give one to a crystal that really has none."], "caution": "Some of these results are doubtful; see the notes after them.", "structure": {"cell": {"a": 5.295, "b": 5.892, "c": 11.107, "alpha": 88.83, "beta": 84.39, "gamma": 88.04}, "sites": [["Cu", "1a", 0, 0, 0], ["H", "2i", 0.223, 0.2435, 0.1716], ["H", "2i", 0.3039, 0.0144, 0.2325], ["H", "2i", 0.2771, 0.6708, 1.0032], ["H", "2i", 0.4212, 0.8415, 0.9052], ["C", "2i", 0.0612, 0.3789, 0.8375], ["C", "2i", 0.2077, 0.4524, 0.7163], ["S", "2i", 0.2018, 0.2072, 0.6132], ["O", "2i", 0.0566, 0.8494, 0.3903], ["O", "2i", 0.149, 0.5298, 0.1342], ["O", "2i", 0.1744, 0.2181, 0.8889], ["O", "2i", 0.2548, 0.7767, 0.9351], ["O", "2i", 0.2908, 0.0891, 0.1548], ["O", "2i", 0.396, 0.0438, 0.6346], ["F", "2i", 0.0954, 0.631, 0.6648], ["F", "2i", 0.287, 0.3352, 0.4918], ["F", "2i", 0.451, 0.4949, 0.7257]], "relaxed_in": "r²SCAN+rVV10", "before_relaxation": {"source": "a measured one from the Crystallography Open Database", "space_group": "P-1", "cell": {"a": 5.417, "b": 6.282, "c": 11.269, "alpha": 88.14, "beta": 84.56, "gamma": 87.54}, "sites": [["Cu", "1a", 0, 0, 0], ["H", "2i", 0.2181, 0.2487, 0.1581], ["H", "2i", 0.264, 0.0508, 0.2094], ["H", "2i", 0.292, 0.702, 0.998], ["H", "2i", 0.394, 0.836, 0.922], ["C", "2i", 0.0639, 0.3593, 0.8348], ["C", "2i", 0.2133, 0.4274, 0.7181], ["S", "2i", 0.219, 0.2096, 0.6134], ["O", "2i", 0.0257, 0.8556, 0.3852], ["O", "2i", 0.1279, 0.5397, 0.1345], ["O", "2i", 0.16, 0.1975, 0.8832], ["O", "2i", 0.2569, 0.7897, 0.9448], ["O", "2i", 0.2781, 0.115, 0.1515], ["O", "2i", 0.4043, 0.058, 0.6389], ["F", "2i", 0.1139, 0.6009, 0.6675], ["F", "2i", 0.295, 0.3208, 0.4972], ["F", "2i", 0.4484, 0.4652, 0.7339]]}}, "values": {"formation_energy_eV_per_atom": -1.216, "energy_above_hull_meV_per_atom": 184, "cohesive_energy_eV_per_atom": 4.23, "band_gap_eV": 1.88, "gap_is_direct": false, "least_direct_gap_eV": 1.91, "density_g_per_cm3": 2.36, "volume_Å3_per_atom": 10.44, "magnetic_order": "ferromagnetic", "kind_of_order_is_decided_in_this_method": false, "net_moment_μB_per_formula_unit": 1.0, "dimensions_of_bonding": 0, "is_polar": false, "nearest_neighbours_Å": {"H–O": 0.97, "C–O": 1.23, "C–F": 1.34, "S–O": 1.42, "S–F": 1.57, "Cu–O": 1.95}, "neighbours": {"Cu": "6 O (4 at 1.95 and 2 at 2.49 Å) [CuO₆ octahedron, uneven bonds, angles 86 to 94°]", "H1 and H3": "1 O at 0.98 Å, facing 1 O at 1.75 to 1.77 Å (O–H···O 150 to 155°)", "H2": "1 O at 0.97 Å, facing 1 O at 2.28 Å (O–H···O 138°)", "H4": "1 O at 1.00 Å, facing 1 O at 1.66 Å (O–H···O 171°)", "C1": "2 O at 1.23 and 1.26 Å (130° apart) and 1 C at 1.55 Å", "C2": "2 F at 1.34 Å (110° apart), 1 C at 1.55 Å and 1 S at 1.86 Å", "S": "2 O at 1.42 Å (123° apart), 1 F at 1.57 Å and 1 C at 1.86 Å", "O1 and O6": "1 S at 1.42 Å", "O2": "1 C at 1.23 Å", "O3": "1 C at 1.26 Å and 1 Cu at 1.95 Å (C–O–Cu 123°)", "O4": "2 H at 0.98 and 1.00 Å (110° apart) and 1 Cu at 1.95 Å", "O5": "2 H at 0.97 and 0.98 Å (107° apart) and 1 Cu at 2.49 Å", "F1 and F3": "1 C at 1.34 Å", "F2": "1 S at 1.57 Å"}, "lowest_mixture_of_other_formulas": [{"formula": "(H3O)(HF)3F", "space_group": "P-1", "share_of_atoms": 0.381, "formation_energy_eV_per_atom": -1.541, "structure_is_from": "the Materials Project"}, {"formula": "CO2", "space_group": "Pa-3", "share_of_atoms": 0.364, "formation_energy_eV_per_atom": -1.384, "structure_is_from": "the Materials Project"}, {"formula": "CuS2O6F2", "space_group": "P-1", "share_of_atoms": 0.143, "formation_energy_eV_per_atom": -1.476, "structure_is_from": "Alexandria"}, {"formula": "(H3O)(HF)F", "space_group": "P2_1/c", "share_of_atoms": 0.061, "formation_energy_eV_per_atom": -1.46, "structure_is_from": "the Materials Project"}, {"formula": "CuS2", "space_group": "Pnnm", "share_of_atoms": 0.052, "formation_energy_eV_per_atom": -0.214, "structure_is_from": "the Materials Project"}], "energy_above_that_mixture_meV_per_atom": 184}, "measured": ["The calculation began from the structure of COD 7225135 (Zhao et al., RSC Advances, 2016, doi:10.1039/C6RA09011G).", "Measured: volume 11.55 Å³/atom (293 K, diffraction)."], "notes_on_the_results": {"notes": ["DFT reaches this structure both by itself and after a learned potential has taken the relaxation's first steps. No distortion of lower symmetry was looked for, except any that an order of spins or orbitals brings, so the crystal may be unstable against one.", "Another state ties with parallel spins, which are shown by convention.", "The lowest orders that were compared lie within 1 meV per magnetic atom of each other, so in this method the crystal would order only below about 10 K, if at all, unless other pairs of spins couple more strongly.", "Its volume ends 10% smaller and its cell's b ends 6% shorter than in the measured structure from which it began. The calculation leaves out thermal and zero-point expansion.", "The strongest bonds, judged by their lengths, form separate CuH₈C₄S₂O₁₂F₆ groups, and the shortest contact between those is H–O at 1.66 Å. Between atoms other than H it is O–O at 2.65 Å.", "The formation energy is relative to fcc Cu, H₂ molecules, graphite, orthorhombic S₈, O₂ molecules and F₂ molecules.", "The relaxed crystal is itself among the listed phases, and the Materials Project or the COD lists a sample in its space group.", "The magnetic order is undecided, since the lowest states are too close to rank with confidence.", "The gap depends on the order: in r²SCAN+rVV10 and on the same k-points, another state, with opposed spins and no net moment, has a gap that is 0.06 eV wider.", "The band gap is indirect, from the zone-boundary point k = (0, 0.5, 0) to the zone-boundary point k = (0.5, 0.5, 0). Both edges of the gap belong to the minority spin. The least direct gap within one spin lies at the zone-boundary point k = (0, 0.5, 0). Here k is in the reciprocal axes of the conventional cell."]}, "run_times": {"relaxation_and_ground_state": ["The learned potential PET-MAD, first guess at the structure, which DFT may not use (33 atoms): 15 s on 4 vCPUs (AMD EPYC).", "r²SCAN+rVV10 single point, 17 runs: from 6 s (33 atoms, 24 k-points, light settings) to 15 s (66 atoms, 12 k-points, spin-polarised, light settings) on 16 vCPUs (Intel Xeon), summing to 3.3 min.", "r²SCAN+rVV10 relaxation, 6 runs (spin-polarised): from 25 s (33 atoms, 24 k-points, 2 steps) to 1.7 min (33 atoms, 24 k-points, 13 steps) on 16 vCPUs (Intel Xeon), summing to 5.9 min.", "r²SCAN+rVV10 single point with band energies, 2 runs (33 atoms, 128 k-points, spin-polarised): 52 s (bands at 106 k-points) and 75 s (bands at 61 k-points) on 16 vCPUs (Intel Xeon).", "Together these used 3.0 vCPU-hours."]}}